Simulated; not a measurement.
{"formula": "RbH2PO3S", "space_group": "Cm", "property": "spin–orbit splittings at the band edges", "method": {"name": "r²SCAN with spin–orbit coupling", "program": "dft", "known_error": "In our tests on 11 semiconductors with no atom heavier than tellurium, r²SCAN's split-off energies were typically 5% under the measured ones (in Carrier and Wei, arXiv:cond-mat/0403409), while its gaps are usually too narrow, and its spin splittings have had only one test against measurement (Sakano et al., arXiv:1205.3005)."}, "notes": ["The bands, and so the gap, were made self-consistent with spin–orbit coupling, with no atom moved.", "Coordinates of k are in the reciprocal axes of the conventional cell.", "The remaining notes are on the crystal's structure and ground state.", "The gap in r²SCAN is typically 20 to 30% too narrow, by our tests."], "structure": {"cell": {"a": 6.61, "b": 6.412, "c": 6.074, "beta": 107.26}, "sites": [["Rb", "2a", 0, 0, 0], ["H", "4b", 0.1705, 0.1957, 0.5783], ["P", "2a", 0.4985, 0, 0.502], ["O", "2a", 0.2661, 0, 0.4965], ["O", "4b", 0.1073, 0.3075, 0.656], ["S", "2a", 0.5489, 0, 0.1974]], "relaxed_in": "r²SCAN", "starting_structure": "a calculated one from the Open Quantum Materials Database"}, "values": {"r²SCAN_gap_without_the_coupling_eV": 5.2, "r²SCAN_gap_with_the_coupling_eV": 5.18, "valence_top_at": "near k = (0, 0.08, 0.5)", "conduction_bottom_at": "Γ", "valence_spin_splitting_meV": 24, "valence_spin_splitting_coefficient_α_eV_Å": 0.16, "conduction_spin_splitting_meV": 0, "conduction_spin_splitting_coefficient_α_eV_Å": "under 0.05"}, "ground_state": {"method": "r²SCAN", "program": "dft", "energy_above_hull_meV_per_atom": 0, "magnetic_order": "none"}, "notes_on_the_results": {"notes": ["Without the coupling, neither edge is a threefold level that lies clear of the other bands, so no split-off energy is given.", "Spins at the valence edge: the band's two branches lie 24 meV apart. The edge lies 0.082 Å⁻¹ from the zone-boundary point k = (0, 0, 0.5), where time reversal makes them meet, and 8.4 meV higher than the band there. Near that point they part by 2αk, with a linear coefficient α of 0.16 eV Å along [0 1 0] and next to nothing across it. The spins keep mostly to one axis, along [0 0 1]. Their component along it makes up 100% of their squared length, with each direction of k weighted by its splitting squared. Rashba's pattern makes up 51% of the spins' squared length, with the same weights.", "Spins at the conduction edge: the band's two branches lie within 1 meV of each other. Near Γ they have no splitting that is linear in k, or one with a coefficient under 0.05 eV Å. The fit gives about 0.005, which is too small to be resolved here."]}, "run_times": {"this_property": ["r²SCAN+SOC single point with band energies (8 atoms, 75 k-points, with a search for the band edges over many further k-points): 20 s on 16 vCPUs (Intel Xeon)."]}}